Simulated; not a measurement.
{"formula": "CuAu5", "space_group": "Amm2", "property": "relaxed structure and formation energy", "method": {"name": "r²SCAN", "program": "dft", "known_error": "On alloys and other crystals with few anions or none in our tests, it missed measured formation enthalpies by 0.05 eV per atom and volumes by 1.5% on average. Its competing phases and elements may have used any of our builds. Put on one zero, their energies agreed within 0.13 meV per atom in nine of ten, but about one magnetic run in fifty ended in another state."}, "notes": ["A learned potential took the relaxation's first steps, and DFT finished it. No distortion of lower symmetry was looked for, except any that an order of spins or orbitals brings, so the crystal may be unstable against one.", "The values with spin–orbit coupling rest on a further run, with no atom moved. All the others leave it out.", "The hull is built from a list of measured and predicted phases of these elements, in the same method. Most of those were relaxed by a learned potential and then loosely by DFT, which in a few left the potential's cell as it was.", "In our tests the cohesive energies of 22 transition metals missed by 0.4 eV per atom on average, and a compound carries its elements' errors in proportion.", "The states at the Fermi level are averaged over about 0.1 eV.", "A label such as Au1 counts that element's sites, in the structure's order.", "The formation energy is relative to fcc Cu and fcc Au."], "values": {"formation_energy_eV_per_atom": 0.012, "energy_above_hull_meV_per_atom": 35, "cohesive_energy_eV_per_atom": 3.49, "band_gap_eV": 0.0, "states_at_fermi_level_per_eV_per_atom": 0.28, "unenhanced_sommerfeld_coefficient_mJ_per_K2_per_mol_of_atoms": 0.66, "density_g_per_cm3": 17.34, "volume_Å3_per_atom": 16.73, "magnetic_order": "none", "formation_energy_with_spin_orbit_eV_per_atom": 0.007, "band_gap_with_spin_orbit_eV": 0.0, "states_at_fermi_level_with_spin_orbit_per_eV_per_atom": 0.29, "dimensions_of_bonding": 3, "is_polar": true, "nearest_neighbours_Å": {"Cu–Au": 2.73, "Au–Au": 2.78}, "neighbours": {"Cu": "10 Au (4 at 2.73, 2 at 2.87 and 4 at 2.88 Å) and 2 Cu at 2.88 Å [anticuboctahedron]", "Au1": "2 Cu at 2.73 Å and 10 Au at 2.84 to 3.06 Å [anticuboctahedron]", "Au2": "2 Cu at 2.73 Å and 10 Au at 2.87 to 3.06 Å [anticuboctahedron]", "Au3": "10 Au at 2.78 to 2.88 Å and 2 Cu at 2.87 Å [anticuboctahedron]", "Au4": "8 Au at 2.78 to 2.88 Å and 4 Cu at 2.88 Å [anticuboctahedron]", "Au5": "12 Au at 2.86 to 2.96 Å [anticuboctahedron]"}, "lowest_mixture_of_other_formulas": [{"formula": "CuAu2", "space_group": "I4/mmm", "share_of_atoms": 0.5, "formation_energy_eV_per_atom": -0.046, "structure_is_from": "Alexandria"}, {"formula": "Au", "share_of_atoms": 0.5}], "energy_above_that_mixture_meV_per_atom": 35}, "structure": {"cell": {"a": 4.748, "b": 2.883, "c": 14.67}, "sites": [["Cu", "2a", 0, 0, 0], ["Au", "2a", 0, 0, 0.342], ["Au", "2a", 0, 0, 0.6583], ["Au", "2b", 0.5, 0, 0.1101], ["Au", "2b", 0.5, 0, 0.4478], ["Au", "2b", 0.5, 0, 0.7786]], "relaxed_in": "r²SCAN", "before_relaxation": {"source": "a calculated one from the Alexandria database", "space_group": "Amm2", "cell": {"a": 4.78, "b": 2.9, "c": 14.976}, "sites": [["Cu", "2a", 0, 0, 0], ["Au", "2a", 0, 0, 0.3412], ["Au", "2a", 0, 0, 0.6594], ["Au", "2b", 0.5, 0, 0.1094], ["Au", "2b", 0.5, 0, 0.4474], ["Au", "2b", 0.5, 0, 0.7779]]}}, "notes_on_the_results": {"notes": ["Another structure of this formula, one from Alexandria in space group P4/mmm, lies 34 meV per atom below the crystal. That structure has a formation energy of −0.022 eV per atom and 16.5 Å³ per atom, and is listed with 6 atoms in its primitive cell. On its own mesh of k-points, that structure's gap is zero in r²SCAN.", "No lower state came from starting with parallel spins."]}, "run_times": {"relaxation_and_ground_state": ["The learned potential PET-MAD, first guess at the structure, which DFT may not use (6 atoms): 19 s on 4 vCPUs (AMD EPYC).", "r²SCAN single point, 5 runs (6 atoms): from 10 s (336 k-points, spin-polarised, light settings) to 44 s (972 k-points) on 4 vCPUs, summing to 1.7 min.", "r²SCAN relaxation (6 atoms, 360 k-points, 7 steps): 39 s on 4 vCPUs (Intel Xeon).", "r²SCAN relaxation (6 atoms, 972 k-points, 6 steps): 10 s on 16 vCPUs (AMD EPYC).", "r²SCAN single point with band energies (6 atoms, 450 k-points, bands at 375 k-points): 11 s on 16 vCPUs (AMD EPYC).", "r²SCAN single point with density of states (6 atoms, 200 k-points, 1,600-point k-mesh for the density of states): 43 s on 4 vCPUs (Intel Xeon).", "r²SCAN+SOC single point with density of states (6 atoms, 200 k-points, 1,600-point k-mesh for the density of states): 54 s on 16 vCPUs (Intel Xeon).", "Together these used 34 vCPU-minutes."]}}